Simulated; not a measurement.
{"formula": "Y2InB2", "space_group": "Cmmm", "property": "orbital make-up of the electronic states", "method": {"name": "r²SCAN, with Löwdin's projections of the states", "program": "our DFT code", "known_error": "In our tests on 61 crystals, our DFT code and VASP agreed within 0.05 eV on a centre and 1 point on a share nine times in ten, but another choice of orbitals often changes a share by 10 to 60% of itself, and typically moves a centre by 0.1 eV, or by 0.3 for an early metal's d and 0.7 for a metal's p."}, "notes": ["Our DFT code projects the states on free atoms' orbitals, made orthogonal by Löwdin's method, and our own script averages over energy, so counts and shares are approximate.", "A shell's centre is the mean energy of the middle 80% of its filled states, over all its element's atoms, and its marks are the means around their 10% and 90% points. Its count includes its share of the bonds, so a formally empty shell has one too.", "Energies are from the Fermi level, and states are counted down to −17 eV. A shell may have gaps between its marks, so its centre is a mean and needn't be a level. Weight in a distant band can pull a mark far out, and the centre too.", "Densities of states are of both spins, and are converged to about 5%, except beside narrow peaks and in dips. Those at the Fermi level are averaged over about 0.1 eV, so beside a steep edge they take in its tail.", "The rest of the states lies in shells that aren't named, such as most elements' outer s, or in no orbital, as between the atoms. Most metals' empty p shells aren't projected on, so their neighbours' counts and shares take in part of that weight.", "The d shell of Y is wide enough to take in part of the neighbours' states, so its weight in the filled states and at the Fermi level can be too high.", "These states are calculated without spin–orbit coupling, which would split In 5p."], "structure": {"cell": {"a": 3.202, "b": 15.92, "c": 3.608}, "sites": [["Y", "4i", 0, 0.148, 0], ["In", "2c", 0.5, 0, 0.5], ["B", "4j", 0, 0.2664, 0.5]], "relaxed_in": "r²SCAN", "starting_structure": "a calculated one from the Open Quantum Materials Database"}, "values": {"filled_shells": {"Y 4d": {"electrons_per_atom": 2.0, "centre_eV": -2.3, "lower_mark_eV": -7.1, "upper_mark_eV": -0.3}, "In 5s": {"electrons_per_atom": 1.2, "centre_eV": -5.65, "lower_mark_eV": -7.3, "upper_mark_eV": -2.7}, "In 5p": {"electrons_per_atom": 2.2, "centre_eV": -2.02, "lower_mark_eV": -5.6, "upper_mark_eV": -0.6}, "B 2p": {"electrons_per_atom": 2.5, "centre_eV": -3.5, "lower_mark_eV": -7.6, "upper_mark_eV": -1.0}}, "states_at_the_fermi_level_per_eV_per_atom": 0.52, "mean_states_per_eV_per_atom_in_ranges_from_the_fermi_level": {"−1.5 to 0 eV": 0.49, "−0.3 to 0 eV": 0.49, "0 to 0.3 eV": 0.49, "0 to 1.5 eV": 0.41}, "shares_at_the_fermi_level_percent": {"Y 4d": 64, "B 2p": 17, "In 5p": 11, "In 5s": 2, "the rest": 5}, "states_at_the_fermi_level_per_eV_per_atom_of_its_element": {"Y 4d": 0.82, "In 5s": 0.055, "In 5p": 0.29, "B 2p": 0.23}}, "ground_state": {"method": "r²SCAN", "program": "our DFT code", "energy_above_hull_meV_per_atom": 56, "magnetic_order": "none"}, "notes_on_the_results": {"notes": ["Within 1.5 eV of the Fermi level the density of states, per eV and atom and averaged over about 0.1 eV, is highest (0.56) at the lower end of that range. Within 1.5 eV of the Fermi level it is lowest (0.24) at +1.35 eV."]}, "run_times": {"this_property": ["Our DFT code, r²SCAN single point with density of states (5 atoms, 1,210 k-points, 7,938-point k-mesh for the density of states): 21 s on 16 vCPUs (AMD EPYC)."]}}